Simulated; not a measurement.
{"formula": "Cu2Ta3S6", "space_group": "Cmc2_1", "property": "band gap", "method": {"name": "HSE06, without phonons or spin–orbit coupling, but for the values that name the coupling", "program": "dft", "known_error": "In our tests HSE06 closed several narrow gaps, of up to 0.3 eV, and an optical one of 0.75 eV. A zero can also be false where the real crystal has a lower symmetry."}, "notes": ["The calculation keeps the crystal's symmetry, so it could miss a gap that needs orbitals or charges to order, or atoms to pair."], "values": {"band_gap_eV": 0.0, "band_gap_with_spin_orbit_eV": 0.0}, "structure": {"cell": {"a": 3.361, "b": 17.438, "c": 13.007}, "sites": [["Cu", "4a", 0, 0.0534, 0], ["Cu", "4a", 0, 0.2793, 0.073], ["Ta", "4a", 0, 0.0564, 0.7863], ["Ta", "4a", 0, 0.2784, 0.2868], ["Ta", "4a", 0, 0.3904, 0.7867], ["S", "4a", 0, 0.0547, 0.1683], ["S", "4a", 0, 0.0573, 0.4059], ["S", "4a", 0, 0.2782, 0.9041], ["S", "4a", 0, 0.2805, 0.6665], ["S", "4a", 0, 0.3859, 0.4082], ["S", "4a", 0, 0.3913, 0.1666]], "relaxed_in": "r²SCAN", "starting_structure": "a calculated one from the Materials Project"}, "ground_state": {"method": "r²SCAN", "program": "dft", "energy_above_hull_meV_per_atom": 0, "band_gap_eV": 0.0, "band_gap_with_spin_orbit_eV": 0.0, "magnetic_order": "none"}, "notes_on_the_results": {"notes": ["When HSE06 is made self-consistent with spin–orbit coupling, there is still no gap."]}, "run_times": {"this_property": ["HSE06 single point with band energies (22 atoms, 40 k-points, bands at 7 k-points): 90 s on 16 vCPUs (Intel Xeon).", "HSE06 single point (22 atoms, 40 k-points): 79 s on 16 vCPUs (Intel Xeon).", "r²SCAN+SOC single point with band energies (22 atoms, 80 k-points, with a search for the band edges over many further k-points): 84 s on 16 vCPUs (Intel Xeon).", "HSE06+SOC single point with band energies (22 atoms, 40 k-points, bands at 4 k-points): 18 min on 16 vCPUs (Intel Xeon).", "Together these used 6.0 vCPU-hours."]}}